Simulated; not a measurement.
{"formula": "HgInI", "space_group": "P3m1", "property": "relaxed structure and formation energy", "method": {"name": "r²SCAN+rVV10", "program": "our DFT code"}, "notes": ["A learned potential took the relaxation's first steps, and DFT finished it. No distortion of lower symmetry was looked for, except any that an order of spins or orbitals brings, so the crystal may be unstable against one.", "The values with spin–orbit coupling rest on a further run, with no atom moved. All the others leave it out. In our tests on six compounds, our DFT code and VASP differed by 0.01 eV per atom on average in the coupling's effect on the formation energy.", "The hull is built from a list of measured and predicted phases of these elements, in the same method. Most of those were relaxed by a learned potential and then loosely by DFT, which in a few left the potential's cell as it was.", "The states at the Fermi level are averaged over about 0.1 eV.", "Our list of phases has no other structure of this formula, so none was compared."], "values": {"formation_energy_eV_per_atom": -0.286, "energy_above_hull_meV_per_atom": 62, "cohesive_energy_eV_per_atom": 1.9, "band_gap_eV": 0.0, "states_at_fermi_level_per_eV_per_atom": 0.02, "unenhanced_sommerfeld_coefficient_mJ_per_K2_per_mol_of_atoms": 0.06, "density_g_per_cm3": 7.11, "volume_Å3_per_atom": 34.43, "magnetic_order": "none", "formation_energy_with_spin_orbit_eV_per_atom": -0.265, "band_gap_with_spin_orbit_eV": 0.0, "states_at_fermi_level_with_spin_orbit_per_eV_per_atom": 0.03, "dimensions_of_bonding": 3, "is_polar": true, "nearest_neighbours_Å": {"Hg–In": 3.04, "In–I": 3.32}, "neighbours": {"Hg": "3 In at 3.04 Å and 3 I at 3.51 Å [3 more I at 4.06 Å]", "In": "3 Hg at 3.04 Å and 3 I at 3.32 Å", "I": "3 In at 3.32 Å and 3 Hg at 3.51 Å [IIn₃Hg₃ octahedron, angles 88 to 94°]"}, "lowest_mixture_of_other_formulas": [{"formula": "InI", "space_group": "Cmcm", "share_of_atoms": 0.667, "formation_energy_eV_per_atom": -0.522, "structure_is_from": "the Materials Project"}, {"formula": "Hg", "share_of_atoms": 0.333}], "energy_above_that_mixture_meV_per_atom": 62}, "structure": {"cell": {"a": 4.871, "c": 5.027}, "sites": [["Hg", "1a", 0, 0, 0], ["In", "1b", "1/3", "2/3", 0.2302], ["I", "1c", "2/3", "1/3", 0.5821]], "relaxed_in": "r²SCAN+rVV10", "before_relaxation": {"source": "a calculated one from the Alexandria database", "space_group": "P3m1", "cell": {"a": 4.952, "c": 5.445}, "sites": [["Hg", "1a", 0, 0, 0], ["In", "1b", "1/3", "2/3", 0.2624], ["I", "1c", "2/3", "1/3", 0.5757]]}}, "notes_on_the_results": {"notes": ["Through its 3 I, Hg shares edges with 3 In, and corners with 6 Hg (Hg–I–Hg 88°) and 3 In. Through its 3 I, In shares edges with 3 Hg, and corners with 3 Hg and 6 In (In–I–In 94°).", "The formation energy is relative to solid Hg, fcc In and solid I₂.", "No lower state came from starting with parallel spins.", "It has no gap, as the valence and conduction bands overlap, by at least 0.29 eV.", "With spin–orbit coupling it has no gap, as the valence and conduction bands overlap by at least 0.51 eV. Without it there is none, as they overlap by at least 0.29 eV. The two overlaps come from different k-points, so a change in them needn't all be the coupling's."], "on_the_method": {"known_error": "On compounds with a large volume per atom in our tests, it missed measured formation enthalpies by 0.06 eV per atom and volumes by 1.7% on average. Its competing phases and elements may have used any of our builds. Put on one zero, their energies agreed within 0.13 meV per atom in nine of ten, but about one magnetic run in fifty ended in another state."}}, "run_times": {"relaxation_and_ground_state": ["The learned potential PET-MAD, first guess at the structure, which DFT may not use (3 atoms): 14 s on 4 vCPUs (Intel Xeon).", "Our DFT code, r²SCAN+rVV10 single point, 4 runs (3 atoms): from 7 s (7×7×7 k-mesh, light settings) to 13 s (7×7×7 k-mesh, spin-polarised, light settings) on 4 vCPUs (Intel Xeon), summing to 39 s.", "Our DFT code, r²SCAN+rVV10 relaxation (3 atoms, 448 k-points, 6 steps): 29 s on 4 vCPUs (Intel Xeon).", "Our DFT code, r²SCAN+rVV10 relaxation (3 atoms, 2,250 k-points, 6 steps): 26 s on 16 vCPUs (Intel Xeon).", "Our DFT code, r²SCAN+rVV10 single point with band energies, 2 runs (3 atoms, 486 k-points): 12 s (bands at 8 k-points) and 31 s (bands at 250 k-points) on 4 vCPUs (Intel Xeon).", "Our DFT code, r²SCAN+rVV10 single point with band energies (3 atoms, 486 k-points, bands at 810 k-points): 23 s on 16 vCPUs (Intel Xeon).", "Our DFT code, r²SCAN+rVV10 single point with density of states (3 atoms, 1,440 k-points): 32 s on 4 vCPUs (Intel Xeon).", "Our DFT code, r²SCAN+rVV10+SOC single point with density of states (3 atoms, 1,440 k-points): 31 s on 16 vCPUs (Intel Xeon).", "Our DFT code, r²SCAN+rVV10+SOC single point with band energies (3 atoms, 1,440 k-points, bands at 10 k-points): 18 s on 16 vCPUs (Intel Xeon).", "Together these used 37 vCPU-minutes."]}}